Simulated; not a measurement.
{"formula": "MgGaRhO4", "space_group": "P4_122", "property": "Bader charges", "method": {"name": "r²SCAN, with Bader's analysis of the density", "program": "our DFT code", "known_error": "In our tests on over 100 crystals, our DFT code's and VASP's mean charges of an element differed by 0.01 e in the median, and by about 0.3 e at most, in perchlorates, where our DFT code's match a calculation with all the electrons."}, "notes": ["Sites are numbered by element in the order of the structure's list, and are given only where an element's atoms differ by 0.05 e or more.", "A Bader charge is not an oxidation state: in a salt it's usually smaller, and in an alloy it also counts how the atoms share the space.", "Our own script averages the atoms' charges, and gives any maximum of the density on a bond between two like atoms of a non-metal or metalloid to those atoms.", "The remaining notes are on the crystal's structure and ground state.", "In our tests on compounds of Rh, Ir, Pd, Pt or Au with oxygen or a halogen, the gap in r²SCAN was typically 30 to 50% narrower than HSE06's, which may itself be too wide."], "structure": {"cell": {"a": 5.912, "c": 8.371}, "sites": [["Mg", "4a", 0, 0.2446, 0], ["Ga", "4c", 0.2513, 0.2513, 0.375], ["Rh", "4b", 0.5, 0.2449, 0], ["O", "8d", 0.0048, 0.2516, 0.7535], ["O", "8d", 0.2509, 0.4886, 0.9944]], "relaxed_in": "r²SCAN", "starting_structure": "a calculated one from the Open Quantum Materials Database"}, "values": {"mean_charges_e": {"Mg": 1.76, "Ga": 1.92, "Rh": 1.35, "O": -1.26}, "charges_of_unlike_sites_e": {"O1": -1.33, "O2": -1.19}, "mean_basin_volumes_Å3": {"Mg": 4.4, "Ga": 9.0, "Rh": 11.5, "O": 12.1}}, "ground_state": {"method": "r²SCAN", "program": "our DFT code", "energy_above_hull_meV_per_atom": 0, "magnetic_order": "none"}, "run_times": {"this_property": ["Our DFT code, r²SCAN single point with Bader charges (28 atoms, 150 k-points): 50 s on 4 vCPUs (AMD EPYC)."]}}